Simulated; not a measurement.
{"formula": "SnSiSe3", "space_group": "P2_1/c", "property": "point defect", "of": {"defect": "F on Se's site", "site": ["Se", "4e", 0.5102, 0.7237, 0.8065]}, "method": {"name": "HSE06 supercell at one k-point, with the atoms held where r²SCAN+rVV10 left them after a search in PBEsol, and corrected for its size", "program": "VASP 6.6.1, with our DFT code for the band gap and the permittivities, and pydefect 0.10.1 for the correction"}, "notes": ["Only the nearest neighbours are listed, so longer bonds may be left out.", "The remaining notes are on the crystal's structure and ground state.", "The gap in r²SCAN+rVV10 is typically 20 to 30% too narrow, by our tests."], "structure": {"cell": {"a": 7.502, "b": 10.893, "c": 7.007, "beta": 105.83}, "sites": [["Sn", "4e", 0.1307, 0.0617, 0.2821], ["Si", "4e", 0.3125, 0.7151, 0.4887], ["Se", "4e", 0.0481, 0.6756, 0.9072], ["Se", "4e", 0.23, 0.5156, 0.4224], ["Se", "4e", 0.5102, 0.7237, 0.8065]], "relaxed_in": "r²SCAN+rVV10", "starting_structure": "a calculated one from the Alexandria database"}, "values": {"host_band_gap_eV": 2.21, "stable_charges": [1, -1], "transition_levels": [{"charges": "+1/-1", "above_valence_band_eV": 1.19, "below_conduction_band_eV": 1.02}]}, "ground_state": {"method": "r²SCAN+rVV10", "program": "our DFT code", "energy_above_hull_meV_per_atom": 10, "magnetic_order": "none"}, "notes_on_the_results": {"notes": ["Charges from +1 to −1 were calculated, in a supercell of 60 atoms whose images lie 10.9 Å apart. There, at one mean-value k-point, away from Γ, VASP relaxed twelve defect structures with PBEsol, and then, with r²SCAN+rVV10, the best at each charge that the defect held. A relaxation stops, often at its first step in the second functional, once it is predicted to gain under 4 meV more in the first or 8 meV in the second, and that gain is counted. One that runs out of steps may have up to 50 meV left. The size correction (after Kumagai and Oba) uses a static permittivity of 9 to 29 by axis. Of three sites it is on the one that is lowest at a charge of +1, by 0.00 and 0.14 eV in PBEsol. Its other charges were started only there, and on another site its levels may differ.", "VASP then ran HSE06 on three of the defect's structures and on the perfect cell, with the atoms held. Those are the states that were stable in r²SCAN or might become so, and the hybrid hasn't tested any other charge. The valence-band top is the perfect cell's highest level, moved by r²SCAN's step from its k-point to the true top, and the gap of 2.2 eV is HSE06's by our DFT code. These values leave out spin–orbit coupling, which narrows the ground state's gap by 0.04 eV.", "As the Fermi level rises through the gap, the defect's charge goes from +1 to −1. (+1/−1) lies 1.19 eV above the valence-band top and 1.02 eV below the conduction-band bottom. It takes more than one electron at once (negative U), and there the charge 0 lies 0.85 eV higher.", "Counting from the valence-band top, the study from r²SCAN+rVV10's energies, in the same gap, has (+1/−1) at 1.05 eV.", "At a charge of +1, it has 1 Si at 1.61 Å, where Se had 2 Si at 2.31 Å (of which 1 Si is now 3.71 Å away), and lies 0.8 Å off the site, and one Si atom has moved 1.3 Å away from the defect's site. At a charge of −1, it has 1 Si at 1.62 Å, where Se had 2 Si at 2.31 Å (of which 1 Si is now 3.24 Å away), and lies 0.8 Å off the site, and one Si atom has moved 1.3 Å towards the defect's site."], "on_the_method": {"known_error": "Twenty donors' levels were 0.13 eV from measured ones on average, but the eight deeper than 0.1 eV were 0.3 off and the worst 1.2."}}, "run_times": {"this_property": ["Our DFT code, r²SCAN single point (20 atoms, 20 k-points): 14 s on 4 vCPUs (AMD EPYC).", "Our DFT code, r²SCAN single point (20 atoms, 90 k-points): 15 s on 16 vCPUs (AMD EPYC).", "Our DFT code, r²SCAN single point with band energies, 6 runs (20 atoms): from 10 s (20 k-points, bands at 15 k-points) to 21 s (20 k-points, bands at 62 k-points) on 16 vCPUs, summing to 86 s.", "Our DFT code, r²SCAN single point with band energies (20 atoms, 20 k-points, bands at 4 k-points): 18 s on 4 vCPUs (AMD EPYC).", "Our DFT code, HSE06 single point with band energies (20 atoms, 20 k-points, bands at 4 k-points): 3.2 min on 32 vCPUs (Intel Xeon).", "Our DFT code, r²SCAN DFPT Γ-point phonons, permittivity and Born charges with their ground state (20 atoms, 36 k-points, further k-points of its own for the field's response): 4.3 min on 16 vCPUs (Intel Xeon).", "pydefect, finite-size charge corrections, 16 runs: 2 to 3 s each on 4 vCPUs, summing to 40 s.", "Its runs, timed or not, include those on the perfect crystal, and the semilocal search for the defect's structures."]}}